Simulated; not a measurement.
{"formula": "CaLa4Ir2", "space_group": "Ima2", "property": "orbital make-up of the electronic states", "method": {"name": "r²SCAN, with Löwdin's projections of the states", "program": "our DFT code", "known_error": "In our tests on 61 crystals, our DFT code and VASP agreed within 0.05 eV on a centre and 1 point on a share nine times in ten, but another choice of orbitals often changes a share by 10 to 60% of itself, and typically moves a centre by 0.1 eV, or by 0.3 for an early metal's d and 0.7 for a metal's p."}, "notes": ["Our DFT code projects the states on free atoms' orbitals, made orthogonal by Löwdin's method, and our own script averages over energy, so counts and shares are approximate.", "A shell's centre is the mean energy of the middle 80% of its filled states, over all its element's atoms, and its marks are the means around their 10% and 90% points. Its count includes its share of the bonds, so a formally empty shell has one too.", "Energies are from the Fermi level, and states are counted down to −12 eV, or −17 for La 5d. A shell may have gaps between its marks, so its centre is a mean and needn't be a level. Weight in a distant band can pull a mark far out, and the centre too.", "Densities of states are of both spins, and are converged to about 5%, except beside narrow peaks and in dips. Those at the Fermi level are averaged over about 0.1 eV, so beside a steep edge they take in its tail.", "The rest of the states lies in shells that aren't named, such as most elements' outer s, or in no orbital, as between the atoms. Most metals' empty p shells aren't projected on, so their neighbours' counts and shares take in part of that weight.", "The empty d shell of Ca is projected on for the shares, and not for the counts.", "The d shells of Ca and La are wide enough to take in part of the neighbours' states, so their weight in the filled states and at the Fermi level can be too high.", "The f shell of La is empty in the free atom, so its count is mixed in from other states, and its weight in the filled states and at the Fermi level depends much on the projection.", "These states are calculated without spin–orbit coupling, which would split Ir 5d."], "values": {"filled_shells": {"La 5d": {"electrons_per_atom": 2.2, "centre_eV": -1.95, "lower_mark_eV": -3.6, "upper_mark_eV": -0.2}, "La 4f": {"electrons_per_atom": 0.2, "centre_eV": -2.17, "lower_mark_eV": -3.4, "upper_mark_eV": -0.2}, "Ir 5d": {"electrons_per_atom": 8.0, "centre_eV": -2.79, "lower_mark_eV": -3.5, "upper_mark_eV": -2.0}}, "states_at_the_fermi_level_per_eV_per_atom": 0.89, "mean_states_per_eV_per_atom_in_ranges_from_the_fermi_level": {"−1.5 to 0 eV": 0.68, "−0.3 to 0 eV": 0.86, "0 to 0.3 eV": 1.08, "0 to 1.5 eV": 1.37}, "shares_at_the_fermi_level_percent": {"La 5d": 63, "Ca 3d": 8, "Ir 5d": 6, "La 4f": 6, "the rest": 17}, "states_at_the_fermi_level_per_eV_per_atom_of_its_element": {"Ca 3d": 0.47, "La 5d": 0.99, "La 4f": 0.092, "Ir 5d": 0.19}}, "structure": {"cell": {"a": 7.98, "b": 16.845, "c": 6.88}, "sites": [["Ca", "4b", 0.25, 0.1019, 0], ["La", "4b", 0.25, 0.5095, 0.0005], ["La", "4b", 0.25, 0.6087, 0.5056], ["La", "8c", 0.0037, 0.1898, 0.4398], ["Ir", "4a", 0, 0, 0.2352], ["Ir", "4b", 0.25, 0.7393, 0.2058]], "relaxed_in": "r²SCAN", "starting_structure": "a calculated one from the Alexandria database"}, "ground_state": {"method": "r²SCAN", "program": "our DFT code", "energy_above_hull_meV_per_atom": 104, "magnetic_order": "none"}, "notes_on_the_results": {"notes": ["Within 1.5 eV of the Fermi level the density of states, per eV and atom and averaged over about 0.1 eV, is highest (1.76) at the upper end of that range. Within 1.5 eV of the Fermi level it is lowest (0.47) at the lower end of that range."]}, "run_times": {"this_property": ["Our DFT code, r²SCAN single point with density of states, 2 runs (14 atoms, 6×6×6 k-mesh, 11×11×11 k-mesh for the density of states): 2.4 to 3.9 min each on 16 vCPUs.", "Of these, the runs added for the analysis of the shells (methods run: r²SCAN) used 62 vCPU-minutes.", "Of these, the runs added for the analysis of the Fermi level (methods run: r²SCAN) used 38 vCPU-minutes.", "A calculation may also rest on runs that weren't added for it."]}}